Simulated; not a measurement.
{"formula": "Y5PS5", "space_group": "C2/m", "property": "plasma frequency and Fermi velocity", "method": {"name": "r²SCAN", "program": "The DFT code and BoltzTraP2 26.3.1", "known_error": "In our tests on 28 metals, its plasma frequencies missed the measured ones by 13% in the median and were mostly too high, most of all in the magnets Fe and FeSn, at 1.7 and 2.6 times the measured."}, "notes": ["BoltzTraP2 interpolated the bands from 262 irreducible k-points. The sums over the Fermi surface are at 300 K, without spin–orbit coupling. The plasma frequency is Drude's, unscreened. All electrons are taken to have one mean free path λ, which isn't calculated. Correlations that make electrons heavier are left out."], "values": {"plasma_frequency_eV": 3.8, "rms_fermi_velocity_1e5_m_per_s": 6.97, "resistivity_times_mean_free_path_1e-16_ohm_m2": 24.6, "lowest_plasma_frequency_eV": 3.26, "highest_plasma_frequency_eV": 4.21, "resistivity_times_mean_free_path_along_best_axis_1e-16_ohm_m2": 20.6, "resistivity_times_mean_free_path_along_worst_axis_1e-16_ohm_m2": 31.0}, "structure": {"cell": {"a": 12.453, "b": 5.532, "c": 7.852, "beta": 108.38}, "sites": [["Y", "2a", 0, 0, 0], ["Y", "4i", 0.3365, 0, 0.6657], ["Y", "4i", 0.341, 0, 0.174], ["P", "2b", 0, 0.5, 0], ["S", "2d", 0, 0.5, 0.5], ["S", "4i", 0.1706, 0, 0.3321], ["S", "4i", 0.1717, 0, 0.8404]], "relaxed_in": "r²SCAN", "starting_structure": "a calculated one from the Alexandria database"}, "ground_state": {"method": "r²SCAN", "program": "dft", "energy_above_hull_meV_per_atom": 0, "magnetic_order": "none"}, "notes_on_the_results": {"notes": ["The plasma frequency is 4.21 eV along b, 3.87 at 22° from the normal to the ab plane and 3.26 at 5° from [10−1], with a root mean square of 3.80. On their own k-mesh, these sums have 0.27 states per eV and atom at the Fermi level.", "The resistivity times λ is 20.6 × 10⁻¹⁶ Ω m² along b, 24.3 at 19° from the normal to the ab plane and 31.0 at 19° from a, with a harmonic mean of 24.6."]}, "run_times": {"this_property": ["r²SCAN single point with band energies, 3 runs (11 atoms, 200 k-points): from 12 s (bands at 86 k-points) to 22 s (bands at 320 k-points) on 16 vCPUs (AMD EPYC), summing to 50 s.", "BoltzTraP2, band interpolation and Boltzmann transport, 2 runs (11 atoms, 4 bands): 4 s (86 irreducible k-points) and 5 s (262 irreducible k-points) on 4 vCPUs (Intel Xeon).", "Together these used 14 vCPU-minutes."]}}